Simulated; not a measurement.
{"material": "NiZnSb", "structure_type": "space group F-43m", "space_group": "F-43m (216)", "method": "Plane-wave PAW DFT, on a perfect, fully ordered crystal. r²SCAN, PBEsol and RPBE each relaxed it at 0 K within its space group, and searched its primitive cell for a lower electronic or magnetic state. Each keeps its own lattice. The main method is r²SCAN, whose lattice and moments any further method takes, with no such search. Spin–orbit coupling is left out unless it's named. Each film or square line is a flawless single crystal at 295 K, with the bulk's bands, and with walls that are assumed to scatter every electron diffusely. Grain boundaries, liners, surface states and confinement are left out, so the narrowest widths only show that model's limit. It's solved in the relaxation-time approximation, in which each state takes the transport time of the nearest patch of the Fermi surface in the bulk's full Boltzmann solution for scattering by phonons. A mean is over 192 evenly spread orientations, as for long grains in series.", "lab_check": "This model passed its lab check on elemental metals' films. With diffuse faces the main method differed from 16 measured rises in resistivity of thin single-crystal films, of 6 elemental metals and nearly all from one laboratory, by 39% on average (12 too low), where our limit for passing is 50%, and gave about half of the one magnet's. It differed from 12 less certain values by a factor of 1.5 on average. An earlier study of this model missed a stricter limit on more films. Lines are unchecked. No compound has a firm check.", "conventional_cell_by_method": {"r²SCAN": {"a_A": 5.882}, "PBEsol": {"a_A": 5.854}, "RPBE": {"a_A": 6.0163}}, "primitive_cell_in_r²SCAN": {"vectors_A": [[0.0, 2.941, 2.941], [2.941, 0.0, 2.941], [2.941, 2.941, 0.0]], "fractional_sites": [["Ni", 0.0, 0.0, 0.0], ["Zn", 0.25, 0.25, 0.25], ["Sb", 0.75, 0.75, 0.75]]}, "largest_difference_from_a_fuller_solution_on_the_Cartesian_axes_at_5_to_20_nm_percent": {"r²SCAN": 0.6, "PBEsol": 0.6, "RPBE": 0.5, "r²SCAN with spin–orbit coupling": 0.4}, "widths_nm": [2, 3, 4, 5, 7, 10, 15, 20, 30, 50], "mean_resistivity_uohm_cm": {"r²SCAN": {"bulk": 7.69, "film": [28.7, 22.4, 19.1, 17.0, 14.5, 12.5, 10.9, 10.0, 9.2, 8.56], "line": [55.5, 39.8, 31.8, 27.0, 21.5, 17.3, 14.0, 12.3, 10.7, 9.41]}, "PBEsol": {"bulk": 7.63, "film": [28.3, 22.1, 18.8, 16.8, 14.3, 12.3, 10.8, 9.94, 9.12, 8.48], "line": [54.9, 39.3, 31.5, 26.7, 21.3, 17.1, 13.8, 12.2, 10.6, 9.33]}, "RPBE": {"bulk": 10.2, "film": [33.0, 26.2, 22.5, 20.2, 17.5, 15.3, 13.6, 12.7, 11.8, 11.1], "line": [61.1, 44.4, 36.0, 30.8, 24.9, 20.4, 16.9, 15.1, 13.4, 12.0]}, "r²SCAN with spin–orbit coupling": {"bulk": 8.01, "film": [29.6, 23.1, 19.7, 17.5, 14.9, 12.9, 11.2, 10.4, 9.55, 8.89], "line": [56.8, 40.7, 32.6, 27.7, 22.1, 17.8, 14.4, 12.7, 11.1, 9.76]}}, "least_and_most_of_the_orientations_tried_in_r²SCAN_uohm_cm": {"film": {"5 nm": [14.8, 19.3], "10 nm": [11.5, 13.4], "20 nm": [9.69, 10.3]}, "line": {"5 nm": [22.4, 29.6], "10 nm": [15.6, 18.4], "20 nm": [11.8, 12.8]}}, "by_top_face_in_r²SCAN_uohm_cm": {"(001), with the current along [110]": {"film": {"5 nm": 16.3, "10 nm": 12.3, "20 nm": 10.0}, "line": {"5 nm": 29.0, "10 nm": 18.0, "20 nm": 12.5}}, "(001), with the current at right angles to [110]": {"film": {"5 nm": 16.3, "10 nm": 12.3, "20 nm": 10.0}, "line": {"5 nm": 29.0, "10 nm": 18.0, "20 nm": 12.5}}, "(110), with the current along [1-10]": {"film": {"5 nm": 15.0, "10 nm": 11.8, "20 nm": 9.79}, "line": {"5 nm": 29.0, "10 nm": 18.0, "20 nm": 12.5}}, "(110), with the current at right angles to [1-10]": {"film": {"5 nm": 14.8, "10 nm": 11.5, "20 nm": 9.69}, "line": {"5 nm": 24.1, "10 nm": 16.2, "20 nm": 11.9}}, "(111), with the current along [10-1]": {"film": {"5 nm": 19.3, "10 nm": 13.4, "20 nm": 10.3}, "line": {"5 nm": 29.6, "10 nm": 18.4, "20 nm": 12.8}}, "(111), with the current at right angles to [10-1]": {"film": {"5 nm": 19.3, "10 nm": 13.4, "20 nm": 10.3}, "line": {"5 nm": 27.2, "10 nm": 17.3, "20 nm": 12.3}}}, "mean_resistivity_of_a_10_nm_line": {"range_across_methods_as_percent_of_their_mean": 18.0, "over_copper's_in_the_same_functional": {"r²SCAN": 2.13, "PBEsol": 2.13, "RPBE": 2.35, "r²SCAN with spin–orbit coupling": 2.19}}, "mean_resistivity_of_a_5_nm_line": {"range_across_methods_as_percent_of_their_mean": 14.0, "over_copper's_in_the_same_functional": {"r²SCAN": 1.86, "PBEsol": 1.86, "RPBE": 2.0, "r²SCAN with spin–orbit coupling": 1.91}}, "run_times": ["r²SCAN relaxation of the crystal, with a search for lower electronic states, in the DFT code (3 atoms): 29 s on 32 vCPUs (Intel Xeon).", "PBEsol relaxation of the crystal, with a search for lower electronic states, in the DFT code (3 atoms): 20 s on 32 vCPUs (Intel Xeon).", "RPBE relaxation of the crystal, with a search for lower electronic states, in the DFT code (3 atoms): 18 s on 32 vCPUs (AMD EPYC).", "r²SCAN phonons and phonon-limited resistivity, in the DFT code (3 atoms): 137 s on 32 vCPUs (AMD EPYC).", "PBEsol phonons and phonon-limited resistivity, in the DFT code (3 atoms): 175 s on 32 vCPUs (AMD EPYC).", "RPBE phonons and phonon-limited resistivity, in the DFT code (3 atoms): 122 s on 32 vCPUs (AMD EPYC).", "r²SCAN with spin–orbit coupling phonons and phonon-limited resistivity, in the DFT code (3 atoms): 1,331 s on 32 vCPUs (AMD EPYC 9755)."]}